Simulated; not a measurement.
{"formula": "BaCeCuTeSe2", "space_group": "Cmcm", "property": "orbital make-up of the electronic states", "method": {"name": "r²SCAN+rVV10, with Löwdin's projections of the states", "program": "our DFT code", "known_error": "In our tests on 61 crystals, our DFT code and VASP agreed within 0.05 eV on a centre and 1 point on a share nine times in ten, but another choice of orbitals often changes a share by 10 to 60% of itself, and typically moves a centre by 0.1 eV, or by 0.3 for an early metal's d and 0.7 for a metal's p."}, "notes": ["Our DFT code projects the states on free atoms' orbitals, made orthogonal by Löwdin's method, and our own script averages over energy, so counts and shares are approximate.", "A shell's centre is the mean energy of the middle 80% of its filled states, over all its element's atoms, and its marks are the means around their 10% and 90% points. Its count includes its share of the bonds, so a formally empty shell has one too.", "Energies are from the valence-band top, and states are counted down to −12 eV, or −17 for Ba 5p, Ce 5d, Te 5s, Te 5p and Se 4p. A shell may have gaps between its marks, so its centre is a mean and needn't be a level. Weight in a distant band can pull a mark far out, and the centre too.", "The shares of the highest filled and the lowest empty state are means over any states that are degenerate with them. Those within 0.3 eV can differ, since a flatter band nearby can outweigh that state.", "The rest of the states lies in shells that aren't named, such as most elements' outer s, or in no orbital, as between the atoms. Most metals' empty p shells aren't projected on, so their neighbours' counts and shares take in part of that weight.", "The empty d shell of Ba is projected on for the shares, and not for the counts.", "The d shells of Ba and Ce are wide enough to take in part of the neighbours' states, so their weight in the filled states can be too high.", "These states are calculated without spin–orbit coupling, which would split Ba 5p, Ce 4f, Se 4p and Te 5p.", "The remaining notes are on the crystal's structure and ground state.", "r²SCAN leaves the 4f electron of trivalent Ce at the Fermi level, which can make an insulator a metal. A partly filled 4f shell has several states in r²SCAN, and a calculation can end in one that is up to 0.1 eV per atom above the lowest.", "Beside the open 4f shell of trivalent Ce, Eu or Yb, the gap in r²SCAN+rVV10 usually opens at the 4f levels, and was 4 to 8 times too narrow in our tests on five oxides.", "r²SCAN+rVV10 can choose the wrong magnetic order, or give one to a crystal that really has none."], "caution": "The crystal's structure or ground state is in some doubt; see the notes after the results.", "values": {"filled_shells": {"Ba 5p": {"electrons_per_atom": 6.0, "centre_eV": -13.86, "lower_mark_eV": -14.3, "upper_mark_eV": -12.7}, "Ce 5d": {"electrons_per_atom": 1.9, "centre_eV": null, "lower_mark_eV": null, "upper_mark_eV": -1.6}, "Ce 4f": {"electrons_per_atom": 1.3, "centre_eV": -0.2, "lower_mark_eV": -2.0, "upper_mark_eV": 0.0}, "Cu 3d": {"electrons_per_atom": 9.8, "centre_eV": -2.49, "lower_mark_eV": -3.6, "upper_mark_eV": -1.3}, "Te 5s": {"electrons_per_atom": 1.7, "centre_eV": -11.38, "lower_mark_eV": -11.9, "upper_mark_eV": -10.1}, "Te 5p": {"electrons_per_atom": 4.8, "centre_eV": -3.03, "lower_mark_eV": -4.6, "upper_mark_eV": -1.2}, "Se 4p": {"electrons_per_atom": 4.9, "centre_eV": -3.01, "lower_mark_eV": -4.3, "upper_mark_eV": -1.5}}, "shares_within_0.3_eV_of_the_valence_band_top_percent": {"Ce 4f": 99}, "shares_within_0.3_eV_of_the_conduction_band_bottom_percent": {"Ce 5d": 40, "Ba 5d": 32, "Ce 4f": 18, "Cu 3d": 2, "Se 4p": 2, "Te 5p": 1, "the rest": 5}, "shares_of_the_highest_filled_state_percent": {"Ce 4f": 99}, "shares_of_the_lowest_empty_state_percent": {"Ce 5d": 48, "Ba 5d": 39, "Cu 3d": 5, "Se 4p": 2, "Te 5p": 1, "the rest": 5}}, "structure": {"cell": {"a": 4.317, "b": 14.31, "c": 11.594}, "sites": [["Ba", "4c", 0, 0.2321, 0.25], ["Ce", "4a", 0, 0, 0], ["Cu", "4c", 0, 0.528, 0.25], ["Te", "4c", 0, 0.9193, 0.25], ["Se", "8f", 0, 0.3707, 0.5773]], "relaxed_in": "r²SCAN+rVV10", "starting_structure": "a calculated one from the Open Quantum Materials Database"}, "ground_state": {"method": "r²SCAN+rVV10", "program": "our DFT code", "energy_above_hull_meV_per_atom": 21, "magnetic_order": "antiferromagnetic", "kind_of_order_is_decided_in_this_method": false}, "notes_on_the_results": {"notes": ["Part of Ce 5d lies far down, among the s bands, which pull its lower mark down to −11.2 eV, and can pull its centre too, which comes out at −3.83 eV, so neither is given as a value.", "The highest energy at which Ba 5p holds most of the states is −13.65 eV, and the next band begins 0.40 eV above that.", "The remaining notes are on the crystal's structure and ground state.", "The magnetic order is undecided, since the states that were compared may fill their orbitals differently."]}, "run_times": {"this_property": ["Our DFT code, r²SCAN+rVV10 single point with density of states, 2 runs (24 atoms, 48 k-points, 280-point k-mesh for the density of states, spin-polarised): 8.8 to 9.1 min each on 16 vCPUs (Intel Xeon).", "Of these, the runs added for the analysis of the shells (methods run: r²SCAN+rVV10) used 2.3 vCPU-hours.", "Of these, the runs added for the analysis of the band edges (methods run: r²SCAN+rVV10) used 2.4 vCPU-hours.", "A calculation may also rest on runs that weren't added for it."]}}